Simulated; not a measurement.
{"title": "A matched pair for the selective deposition of Si₃N₄: Si₂Cl₆, with SiMe₃(NMe₂) as the inhibitor, on H-terminated Si and on SiOCH", "precursor": "Si₂Cl₆ [hexachlorodisilane]", "inhibitor": "SiMe₃(NMe₂) [(dimethylamino)trimethylsilane]", "co-reactant": "NH₃ [ammonia]", "method": "Plane-wave PAW DFT, on periodic slabs. Learned potentials quenched any glass and proposed the poses and paths, and r²SCAN+rVV10 refined the lowest, so it gives the structures, bond lengths and charges. The other functionals' energies are single points on those structures, with hybrids only where the slab has a gap. A lower pose or path may exist, and only a few sorts of first reaction were searched. On a layer those were up to three sorts at what is left of the surface, and one attack on the inhibitor.", "known_errors": "Such calculations failed our test of whether they predict a measured selectivity. A kinetic rule, which we fixed beforehand, turned their energies into a call of growth on one surface, on the other, or with no selectivity. It was right for 22 of 50 published cases (44%), where always saying “no selectivity” is right for 25. Of the 25 selective cases it got 6 and had 3 backwards, and it called 9 of the other 25 selective. Where all the functionals agreed it was right for 19 of 38. On 24 further cases it got 11, as does that same guess. This tests the slabs, the energies and that rule together, and says nothing of any one energy's accuracy. The simpler comparisons of rates that are given here weren't tested themselves, and neither they nor the methods' agreement should be read as a forecast of whether or where a film grows. Each surface is one small, ideal patch, which is taken to stay as it is. A rate is that of the most reactive site that was found, however scarce, so a face with few such sites can seem as reactive as one with many. Steps, grain boundaries, dirt, later reactions, the precursor's decomposition in the gas and the growth of nuclei are left out, so a ratio of first steps' rates isn't a film's selectivity. This method's transition states missed our check against measurements: r²SCAN+rVV10 put 18 of 19, mostly of small molecules on silicon and metals, lower against the gas than experiments do, and was off by 0.38 eV on average (76% of their mean size, or 3.7 decades in a rate at 250 °C), and rev-vdW-DF2 by 0.30 eV (59%). A second check judged r²SCAN+rVV10's mean errors by pass marks that we fixed beforehand. Its measurements are mostly of small molecules, and its desorptions mostly of weakly bound ones, near 200 K. The 55 free-energy barriers to desorption from metals were 22% off, mostly too high, which passes, but is no better than guessing one value for all (rev-vdW-DF2 was 30% off, mostly too low, and misses). Without Au and Ag r²SCAN+rVV10's error is 32%, which would miss. The 31 on bare oxides and graphite were 18% off, which passes (rev-vdW-DF2 was 29% off, and misses). The 20 prefactors of desorption were 1.5 decades off, mostly too high, which only just passes, but is no better than guessing one value for all. The 16 free-energy barriers to a first reaction on metals were 26% off, mostly too low, which misses (rev-vdW-DF2 was 26% off, mostly too low, and misses). The 14 free-energy barriers to a layer's decomposition on metals were 51% off, mostly too high, which misses, and is no better than guessing one value for all (rev-vdW-DF2 was 50% off, and misses). The worst was four times too high, in a perfect layer that left its fragments no free site, and 3 more layers gave no value. The 10 chances that a precursor reacts at a collision were 4.2 decades off, too high in 8, which misses, and is no better than guessing one value for all (rev-vdW-DF2 was 4.0 decades off, too high in 8, and misses). About half of those references are our estimates from the dose that saturates a face, whereas the calculation is for its best site. The 12 chances that H₂ or CH₄ reacts at a collision with a metal were 1.6 decades off, too high in 12, which passes (rev-vdW-DF2 was 1.0 decades off, too high in 10, and passes). The 43 full layers' densities were 27% off, which misses. On metals the outcome was right for 42 of 43 molecules that react on heating, and 18 of 27 that leave whole, which misses. Another 5 of its slowest cases hadn't ended. No rate was checked for a precursor of Mo, Ru or Hf, on a native oxide, or for any precursor on a layer. Our H-terminated Si(100) is taken to keep all its H, but a dimer's loss of H₂ costs only 2.2 eV on average in r²SCAN+rVV10. So a hot face has some bare dimers, whose reactions are left out, and can outweigh those that are given. The SiOCH slab may not be in its lowest form. ", "definitions": "Energies are electronic ones, in eV, with no zero-point term. A binding energy, a top and a reaction energy count from the surface and the molecule apart, and are negative where they lie lower. A reaction's top is its highest saddle, or what stands in for one, and its products may lie higher still. Its barrier is that top above the whole molecule's bound state, as it's given. No barrier was searched between that state and the gas or a path's start, so the desorption barrier is taken as the binding's size. A reaction's values are those of the site where its path was followed, and its product may lie lower at another. A table of the fastest reaction's rates takes each method's own fastest at each temperature. But on a layer each reaction's way in from the gas was followed too, and gives the top where it's the harder step. A layer's loss counts from the intact layer, with any co-reactant apart. It's that of one of the better-held molecules, so a weaker one may go sooner, and the last ones later. A method that has no value for it is given r²SCAN+rVV10's in the fates. Those and the uptakes are a freshly dosed layer's, before any co-reactant. A star marks what is bound to the surface, and ·H a molecule or ligand that has taken up a hydrogen.", "rates": {"about": "Rates are by transition-state theory, from each named method's energies on r²SCAN+rVV10's structures, with a value for each temperature. The spread is the range of the methods' logarithms. rev-vdW-DF2 and optB88-vdW are close kin, so their agreement shows little. Gases are ideal, with their translation, rigid rotation, symmetry number and spin. Calculated vibrations are r²SCAN+rVV10's harmonic ones, of the whole molecule and of the surface's light atoms that it engages. A small imaginary one counts as real, and any under 50 cm⁻¹ is raised to that. Vibrations from the clean face are r²SCAN+rVV10's harmonic ones for the same sort of state without the inhibitor, so they leave out any entropy that crowding takes. Estimated vibrations come from a rule of ours, which turns a gas's rigid motions into soft vibrations and is fitted to calculated ones, so their prefactors are only typical ones. On 919 calculated states, most of them outside that fit, it misses the free energy's thermal part by 12% on average (about 13-fold in a rate at 280 °C), and by far more with bulky ligands, so it's shifted to match a like calculated state where there is one. Every site is taken to cover 0.2 nm², to match the calculated one, to ignore its neighbours and to trap each molecule that strikes it while it's empty. Desorption follows from that by detailed balance. “At once” marks a constant over kT/h, about 10¹³ s⁻¹, where this theory fails and no spread is given. A reaction's rate is how fast an unreacted site is converted for good, if that were its only reaction. A product can fall back until its by-product leaves, or until a further step uses it up, which is assumed to take a second. Only the time that a site spends unreacted is counted, so a rate can exceed that step's. A layer's group that leaves as a molecule counts as lost only once it's in the gas. The rate includes the wait for a molecule, so it can't exceed the collisions, and methods that all reach that limit may still differ on the barrier. Tunnelling, other conformers and a weakly bound molecule's free gliding are left out, so the spread isn't the whole error. These are single steps on an ideal face, and not rates of growth.", "celsius": [250, 400, 550], "pressures_Pa": {"precursor": 10, "inhibitor": 100, "co-reactant": 100}}, "surfaces": {"H-terminated Si": {"is": "Si(100)-(2×1), with one H on each dimer atom", "note": "This is the flat monohydride, whereas a wafer that was last cleaned in HF is rougher and richer in H.", "slab's_band_edges_from_the_vacuum_eV": {"r²SCAN+rVV10": {"highest_filled": -5.24, "lowest_empty": -3.56}, "HSE06-D3(BJ)": {"highest_filled": -5.49, "lowest_empty": -3.37}}}, "SiOCH": {"is": "methylated amorphous SiO₂ (a model of SiOCH), with 2.8 Si–CH₃ and 1.4 OH per nm²", "note": "This is one patch of 1.5 nm² of one glass, whose sites differ from each other and from other patches'. It has strained small rings, and hollows about 5 Å deep. Its methyls are all on top, where a real low-k film also has them inside, and often pores.", "slab's_band_edges_from_the_vacuum_eV": {"r²SCAN+rVV10": {"highest_filled": -7.73, "lowest_empty": -1.43}, "HSE06-D3(BJ)": {"highest_filled": -8.57, "lowest_empty": -1.24}}}}, "precursor_on_the_clean_surfaces": {"H-terminated Si": {"cell": "1.18 nm², 80 atoms before the gas, 2×2 k-points and 510 eV", "whole_molecule": {"held_by": "no bond or hydrogen bond, going by distances", "shortest_distances_Å": {"its Si to the face's H": 2.76}, "binding_energy_eV": {"r²SCAN+rVV10": -0.46, "rev-vdW-DF2": -0.46, "optB88-vdW": -0.65, "HSE06-D3(BJ)": -0.7, "ωB97M-V": -0.64, "spread": "0.24 eV (52%)"}, "vibrations": "calculated", "desorption": {"log10_rate_constant_per_second": {"r²SCAN+rVV10": ["at once", "at once", "at once"], "rev-vdW-DF2": ["at once", "at once", "at once"], "optB88-vdW": [12.0, 13.1, "at once"], "HSE06-D3(BJ)": [11.6, 12.8, "at once"], "ωB97M-V": [12.1, "at once", "at once"]}}}, "fastest_reaction_by_r²SCAN+rVV10_at_400_C": {"equation": "Si–H* + Si₂Cl₆ → Si–Cl* + SiH(SiCl₃)Cl₂", "sort": "a swap of its Cl for the hydrogen of the face's Si–H", "lengths_at_its_top_Å": {"Si–H, parting": 1.68, "Si–Cl, forming": 2.65, "Si–H, forming": 1.59}, "barrier_eV": {"r²SCAN+rVV10": 1.5, "rev-vdW-DF2": 1.35, "optB88-vdW": 1.4, "HSE06-D3(BJ)": 1.49, "ωB97M-V": 1.7, "spread": "0.35 eV (23%)"}, "top_eV": {"r²SCAN+rVV10": 1.04, "rev-vdW-DF2": 0.89, "optB88-vdW": 0.75, "HSE06-D3(BJ)": 0.8, "ωB97M-V": 1.05, "spread": "0.30 eV (29%)"}, "reaction_energy_with_the_by_product_in_the_gas_eV": {"r²SCAN+rVV10": 0.04, "rev-vdW-DF2": -0.01, "optB88-vdW": -0.04, "HSE06-D3(BJ)": -0.03, "ωB97M-V": 0.01, "spread": "0.08 eV"}, "desorption_barrier_of_the_by_product_eV": {"r²SCAN+rVV10": 0.38, "rev-vdW-DF2": 0.37, "optB88-vdW": 0.52, "HSE06-D3(BJ)": 0.55, "ωB97M-V": 0.5, "spread": "0.18 eV (47%)"}, "vibrations": "calculated", "log10_prefactor_per_second_at_400_C": 12.7}, "log10_rate_of_the_fastest_reaction_per_site_per_second": {"r²SCAN+rVV10": [-11.4, -9.0, -7.4], "rev-vdW-DF2": [-10.0, -7.9, -6.5], "optB88-vdW": [-8.6, -6.8, -5.6], "HSE06-D3(BJ)": [-9.1, -7.2, -5.9], "ωB97M-V": [-11.5, -9.1, -7.5], "spread": [2.9, 2.3, 1.9]}, "other_reactions": [{"equation": "Si–H* + Si₂Cl₆ → Si–Si(SiCl₃)Cl₂* + HCl", "r²SCAN+rVV10": {"top_eV": 1.42, "reaction_energy_with_the_by_product_in_the_gas_eV": 0.39}}]}, "SiOCH": {"cell": "1.45 nm², 109 atoms before the gas, 1×1 k-points and 540 eV", "whole_molecule": {"held_by": "1 hydrogen bond between its Cl and the face's H", "shortest_distances_Å": {"its Cl to the face's H": 2.6}, "bader_charge_of_the_bound_molecule_e": 0.02, "binding_energy_eV": {"r²SCAN+rVV10": -0.54, "rev-vdW-DF2": -0.5, "optB88-vdW": -0.74, "HSE06-D3(BJ)": -0.71, "ωB97M-V": -0.6, "spread": "0.24 eV (44%)"}, "vibrations": "calculated", "desorption": {"log10_rate_constant_per_second": {"r²SCAN+rVV10": [12.7, "at once", "at once"], "rev-vdW-DF2": ["at once", "at once", "at once"], "optB88-vdW": [10.7, 12.1, 12.9], "HSE06-D3(BJ)": [11.0, 12.3, 13.0], "ωB97M-V": [12.2, "at once", "at once"]}}}, "fastest_reaction_by_r²SCAN+rVV10_at_400_C": {"equation": "O–H* + Si₂Cl₆ → O–Si(SiCl₃)Cl₂* + HCl", "sort": "exchange of its Cl with the face's O–H", "lengths_at_its_top_Å": {"O–H, parting": 1.04, "Si–Cl, parting": 2.5, "H–Cl, forming": 1.8, "Si–O, forming": 1.78}, "barrier_eV": {"r²SCAN+rVV10": 0.83, "rev-vdW-DF2": 0.84, "optB88-vdW": 0.89, "HSE06-D3(BJ)": 0.9, "ωB97M-V": 0.89, "spread": "0.07 eV (8%)"}, "top_eV": {"r²SCAN+rVV10": 0.29, "rev-vdW-DF2": 0.34, "optB88-vdW": 0.15, "HSE06-D3(BJ)": 0.19, "ωB97M-V": 0.29, "spread": "0.19 eV (66%)"}, "reaction_energy_with_the_by_product_in_the_gas_eV": {"r²SCAN+rVV10": -0.6, "rev-vdW-DF2": -0.55, "optB88-vdW": -0.77, "HSE06-D3(BJ)": -0.75, "ωB97M-V": -0.69, "spread": "0.22 eV (37%)"}, "desorption_barrier_of_the_by_product_eV": {"r²SCAN+rVV10": 0.15, "rev-vdW-DF2": 0.12, "optB88-vdW": 0.19, "HSE06-D3(BJ)": 0.14, "ωB97M-V": 0.16, "spread": "0.07 eV (47%)"}, "vibrations": "calculated", "log10_prefactor_per_second_at_400_C": 10.9}, "log10_rate_of_the_fastest_reaction_per_site_per_second": {"r²SCAN+rVV10": [-5.0, -4.3, -3.8], "rev-vdW-DF2": [-5.5, -4.7, -4.1], "optB88-vdW": [-3.6, -3.2, -2.9], "HSE06-D3(BJ)": [-4.0, -3.5, -3.2], "ωB97M-V": [-5.0, -4.3, -3.8], "spread": [1.9, 1.5, 1.2]}, "other_reactions": [{"equation": "O–H* + Si₂Cl₆ → O–SiCl₃* + SiHCl₃", "r²SCAN+rVV10": {"top_eV": 1.06, "reaction_energy_with_the_by_product_in_the_gas_eV": -1.46}}]}}, "inhibitor_on_the_clean_surfaces": {"H-terminated Si": {"cell": "1.18 nm², 80 atoms before the gas, 2×2 k-points and 510 eV", "whole_molecule": {"held_by": "no bond or hydrogen bond, going by distances", "shortest_distances_Å": {"its N to the face's H": 2.29}, "binding_energy_eV": {"r²SCAN+rVV10": -0.45, "rev-vdW-DF2": -0.45, "optB88-vdW": -0.61, "HSE06-D3(BJ)": -0.55, "ωB97M-V": -0.53, "spread": "0.16 eV (36%)"}, "vibrations": "calculated", "desorption": {"log10_rate_constant_per_second": {"r²SCAN+rVV10": ["at once", "at once", "at once"], "rev-vdW-DF2": ["at once", "at once", "at once"], "optB88-vdW": [12.0, 13.1, "at once"], "HSE06-D3(BJ)": [12.6, "at once", "at once"], "ωB97M-V": [12.8, "at once", "at once"]}}}, "fastest_reaction_by_r²SCAN+rVV10_at_400_C": {"equation": "Si–H* + SiMe₃(NMe₂) → Si–SiMe₃* + HNMe₂", "sort": "exchange of its NMe₂ with the face's Si–H", "lengths_at_its_top_Å": {"Si–H, parting": 2.41, "H–N, forming": 1.02, "Si–Si, forming": 2.81}, "barrier_eV": {"r²SCAN+rVV10": 1.22, "rev-vdW-DF2": 1.15, "optB88-vdW": 1.23, "HSE06-D3(BJ)": 1.08, "ωB97M-V": 1.31, "spread": "0.23 eV (19%)"}, "top_eV": {"r²SCAN+rVV10": 0.77, "rev-vdW-DF2": 0.7, "optB88-vdW": 0.62, "HSE06-D3(BJ)": 0.53, "ωB97M-V": 0.78, "spread": "0.25 eV (32%)"}, "reaction_energy_with_the_by_product_in_the_gas_eV": {"r²SCAN+rVV10": 0.11, "rev-vdW-DF2": 0.04, "optB88-vdW": 0.01, "HSE06-D3(BJ)": -0.16, "ωB97M-V": 0.1, "spread": "0.27 eV (245%)"}, "desorption_barrier_of_the_by_product_eV": {"r²SCAN+rVV10": 0.29, "rev-vdW-DF2": 0.29, "optB88-vdW": 0.38, "HSE06-D3(BJ)": 0.33, "ωB97M-V": 0.33, "spread": "0.09 eV (31%)"}, "vibrations": "calculated", "log10_prefactor_per_second_at_400_C": 11.0}, "log10_rate_of_the_fastest_reaction_per_site_per_second": {"r²SCAN+rVV10": [-10.4, -8.2, -6.8], "rev-vdW-DF2": [-9.6, -7.6, -6.4], "optB88-vdW": [-8.9, -7.1, -5.9], "HSE06-D3(BJ)": [-8.0, -6.4, -5.3], "ωB97M-V": [-10.4, -8.3, -6.9], "spread": [2.4, 1.9, 1.6]}, "other_reactions": [{"equation": "Si–H* + SiMe₃(NMe₂) → Si–NMe₂* + SiHMe₃", "r²SCAN+rVV10": {"top_eV": 0.92, "reaction_energy_with_the_by_product_in_the_gas_eV": -0.03}}, {"equation": "SiMe₃(NMe₂) → SiMe₃* + NMe₂*, opening one of the face's Si–Si bonds", "r²SCAN+rVV10": {"top_eV": 1.59, "reaction_energy_eV": 0.04}, "notes_on_the_results": {"doubts": ["At 400 °C its product mostly falls back."]}}]}, "SiOCH": {"cell": "1.45 nm², 109 atoms before the gas, 1×1 k-points and 540 eV", "whole_molecule": {"held_by": "1 hydrogen bond between its N and the face's H", "shortest_distances_Å": {"its N to the face's H": 1.68}, "bader_charge_of_the_bound_molecule_e": 0.08, "binding_energy_eV": {"r²SCAN+rVV10": -0.84, "rev-vdW-DF2": -0.79, "optB88-vdW": -0.98, "HSE06-D3(BJ)": -0.88, "ωB97M-V": -0.82, "spread": "0.19 eV (23%)"}, "vibrations": "calculated", "desorption": {"log10_prefactor_per_second_at_400_C": 18.0, "log10_rate_constant_per_second": {"r²SCAN+rVV10": [11.0, 12.6, "at once"], "rev-vdW-DF2": [11.5, 13.0, "at once"], "optB88-vdW": [9.7, 11.5, 12.7], "HSE06-D3(BJ)": [10.6, 12.3, "at once"], "ωB97M-V": [11.2, 12.7, "at once"], "spread": [1.8, 1.5, null]}}}, "fastest_reaction_by_r²SCAN+rVV10_at_400_C": {"equation": "O–H* + SiMe₃(NMe₂) → O–SiMe₃* + HNMe₂", "sort": "exchange of its NMe₂ with the face's O–H", "lengths_at_its_top_Å": {"O–H, parting": 1.65, "H–N, forming": 1.05, "Si–O, forming": 2.31}, "barrier_eV": {"r²SCAN+rVV10": 0.56, "rev-vdW-DF2": 0.52, "optB88-vdW": 0.49, "HSE06-D3(BJ)": 0.58, "ωB97M-V": 0.5, "spread": "0.09 eV (16%)"}, "top_eV": {"r²SCAN+rVV10": -0.28, "rev-vdW-DF2": -0.27, "optB88-vdW": -0.49, "HSE06-D3(BJ)": -0.3, "ωB97M-V": -0.32, "spread": "0.22 eV (79%)"}, "reaction_energy_with_the_by_product_in_the_gas_eV": {"r²SCAN+rVV10": -1.0, "rev-vdW-DF2": -0.93, "optB88-vdW": -1.06, "HSE06-D3(BJ)": -1.07, "ωB97M-V": -1.02, "spread": "0.14 eV (14%)"}, "desorption_barrier_of_the_by_product_eV": {"r²SCAN+rVV10": 0.41, "rev-vdW-DF2": 0.4, "optB88-vdW": 0.57, "HSE06-D3(BJ)": 0.46, "ωB97M-V": 0.45, "spread": "0.17 eV (41%)"}, "vibrations": "calculated", "log10_prefactor_per_second_at_400_C": 11.9}, "log10_rate_of_the_fastest_reaction_per_site_per_second": {"r²SCAN+rVV10": [0.3, 0.0, -0.2], "rev-vdW-DF2": [0.2, -0.1, -0.3], "optB88-vdW": [2.2, 1.5, 1.1], "HSE06-D3(BJ)": [0.4, 0.1, -0.1], "ωB97M-V": [0.6, 0.2, 0.0], "spread": [2.0, 1.6, 1.4]}}}, "inhibitor_layers": {"H-terminated Si": {"no_layer": "No layer was built, since by r²SCAN+rVV10 the whole molecule leaves within a second even at 100 °C, and no reaction that was found would leave a lasting product within an hour at 1 kPa and up to 400 °C."}, "SiOCH": {"form": "a layer of SiC₃H₉ from SiMe₃(NMe₂), held by Si–O bonds, in place of some of the face's H (SiMe₃(NMe₂) + H* → SiC₃H₉* + C₂H₇N)", "doubts": ["Some of these results are doubtful; see the notes after them."], "molecules_in_the_cell": 1, "molecules_per_nm2": 0.7, "height_Å": 3.1, "bonds_to_the_face": {"Si–O": {"for_each_molecule": 1.0, "mean_Å": 1.65}}, "share_of_the_face_hidden_from_above": 0.2, "widest_opening_from_above_Å": 10.4, "face's_protons_left_in_the_cell": {"O–H": 1}, "energy_of_adding_the_first_eV": {"r²SCAN+rVV10": -1.0, "rev-vdW-DF2": -0.94, "optB88-vdW": -1.09, "HSE06-D3(BJ)": -1.1, "ωB97M-V": -1.03, "spread": "0.16 eV (16%)"}, "loss_by_NH₃": {"equation": "C₃H₉Si* + NH₃ → C₃H₁₁NSi + H*", "top_eV": {"r²SCAN+rVV10": 1.03, "rev-vdW-DF2": 0.97, "optB88-vdW": 0.95, "HSE06-D3(BJ)": 1.1, "ωB97M-V": 1.06, "spread": "0.15 eV (15%)"}, "reaction_energy_with_the_by_product_in_the_gas_eV": {"r²SCAN+rVV10": 1.0, "rev-vdW-DF2": 0.96, "optB88-vdW": 1.12, "HSE06-D3(BJ)": 1.1, "ωB97M-V": 1.04, "spread": "0.16 eV (16%)"}, "vibrations": "calculated", "log10_rate_per_molecule_per_second": {"r²SCAN+rVV10": [-9.6, -7.1, -5.5], "rev-vdW-DF2": [-9.1, -6.7, -5.2], "optB88-vdW": [-8.8, -6.6, -5.1], "HSE06-D3(BJ)": [-10.2, -7.7, -6.0], "ωB97M-V": [-9.9, -7.4, -5.7], "spread": [1.4, 1.1, 0.9]}}, "notes_on_the_results": {"doubts": ["The layer that we call full hides 20% of the face, not counting the face's own groups, and has an opening 10.4 Å wide. One more molecule can be added, and only our criterion on its energy stops the layer there."]}}}, "precursor_on_a_full_layer": {"SiOCH": {"cell": "1.45 nm², with 121 atoms in the slab and its layer, 1×1 k-points and a cutoff of 540 eV", "not_searched": ["The clean face's reaction O–H* + Si₂Cl₆ → O–SiCl₃* + SiHCl₃ wasn't searched here."], "whole_molecule": {"held_by": "no bond or hydrogen bond, going by distances", "shortest_distances_Å": {"its Cl to the face's H": 2.78}, "height_of_its_Si_above_the_undisturbed_layer's_highest_heavy_atom_Å": 1.1, "bader_charge_of_the_bound_molecule_e": 0.01, "binding_energy_eV": {"r²SCAN+rVV10": -0.5, "rev-vdW-DF2": -0.46, "optB88-vdW": -0.72, "HSE06-D3(BJ)": -0.68, "ωB97M-V": -0.58, "spread": "0.26 eV (52%)"}, "vibrations": "estimated", "desorption": {"log10_rate_constant_per_second": {"r²SCAN+rVV10": ["at once", "at once", "at once"], "rev-vdW-DF2": ["at once", "at once", "at once"], "optB88-vdW": [11.3, 12.6, "at once"], "HSE06-D3(BJ)": [11.7, 12.9, "at once"], "ωB97M-V": [12.7, "at once", "at once"]}}}, "fastest_reaction_by_r²SCAN+rVV10_at_400_C": {"equation": "O–H* + Si₂Cl₆ → O–Si(SiCl₃)Cl₂* + HCl", "sort": "exchange of its Cl with the face's O–H", "lengths_at_its_top_Å": {"O–H, parting": 1.05, "Si–Cl, parting": 2.59, "H–Cl, forming": 1.79, "Si–O, forming": 1.78}, "barrier_eV": {"r²SCAN+rVV10": 1.4, "rev-vdW-DF2": 1.39, "optB88-vdW": 1.42, "HSE06-D3(BJ)": 1.47, "ωB97M-V": 1.4, "spread": "0.08 eV (6%)"}, "top_eV": {"r²SCAN+rVV10": 0.89, "rev-vdW-DF2": 0.92, "optB88-vdW": 0.7, "HSE06-D3(BJ)": 0.79, "ωB97M-V": 0.82, "spread": "0.22 eV (25%)"}, "reaction_energy_with_the_by_product_in_the_gas_eV": {"r²SCAN+rVV10": 0.04, "rev-vdW-DF2": 0.1, "optB88-vdW": -0.2, "HSE06-D3(BJ)": -0.12, "ωB97M-V": -0.13, "spread": "0.30 eV"}, "desorption_barrier_of_the_by_product_eV": {"r²SCAN+rVV10": 0.35, "rev-vdW-DF2": 0.33, "optB88-vdW": 0.38, "HSE06-D3(BJ)": 0.32, "ωB97M-V": 0.32, "spread": "0.06 eV (17%)"}, "vibrations": "calculated and from the clean face and estimated", "log10_prefactor_per_second_at_400_C": 11.6}, "log10_rate_of_the_fastest_reaction_per_site_per_second": {"r²SCAN+rVV10": [-10.4, -8.4, -7.2], "rev-vdW-DF2": [-10.7, -8.7, -7.3], "optB88-vdW": [-8.5, -7.0, -6.0], "HSE06-D3(BJ)": [-9.5, -7.7, -6.6], "ωB97M-V": [-9.8, -7.9, -6.7], "spread": [2.2, 1.7, 1.3]}, "other_reactions": [{"equation": "O–[C₃H₉Si]* + Si₂Cl₆ → O–Si(SiCl₃)Cl₂* + [C₃H₉Si]Cl, where the inhibitor's group is in square brackets", "doubts": ["Some of these results are doubtful; see the notes after them."], "r²SCAN+rVV10": {"top_eV": 1.95, "reaction_energy_with_the_by_product_in_the_gas_eV": -0.34}, "notes_on_the_results": {"doubts": ["Its saddle wasn't followed down to the reactants and the products."]}}]}}, "precursor_on_a_layer_with_one_molecule_missing": {"SiOCH": "The cell holds one molecule, so this is the clean surface."}, "comparison": {"about": "These are calculated steps on ideal slabs, and no forecast of whether or where a film grows, even where the methods agree. A rule that we built on such steps called 22 of 50 published cases of selective deposition rightly (44%), where always saying “no selectivity” gets 25. What follows comes from the same states as the rates above. The precursor's uptake is how often an empty site gains it for at least a second. Where the bound molecule stays that long, every collision is assumed to count, less any that a calculated saddle before that state turns back. Otherwise it's the collisions times the chance of its likeliest reaction that leaves its central atom there. It has a range where a product can fall back or carry that atom off, or where the whole molecule, if it ignored its neighbours, would fill most sites but leaves within a second, as the further step that uses that state up takes a second or no time. Where r²SCAN+rVV10 has a by-product leave within that second, its calculated exit is the further step, and gives no range. By our own criterion the inhibitor stays where a lone molecule takes the layer's form within 100 s at 100 Pa, and then can't return to the gas within a second. A form that loses an H to a metal, or an acidic one to a bare metallic nitride's N or a metal's adsorbed O (whose hop to the metal is assumed), stays instead unless it's over 0.2 eV uphill in free energy, with that H adsorbed or gone as H₂ at 0.1 Pa, and always where we lack the H's energy. The layer is then taken to be complete, unless heat removes one of its molecules, or takes one over the top of a scission on a metal (other than a β hydrogen's), within a second, which may only thin it, and the precursor then has no rate. Nor has it where a form that wouldn't last crosses such a top, or loses one of two fragments other than H, sooner than it returns to the gas. Otherwise, where no form stays the surface is taken to be clean, though a few molecules may still break there, and where only another form does, whose layer wasn't calculated, the precursor has no rate. A layer is full by our own cut-off on what a further molecule gains, and a missing molecule's site is as it was before the inhibitor came. Further bonds, cross-links and reactions of a molecule's leftover ligands are left out, and only a few sorts of loss were searched. A form that has given off a by-product is assumed not to return, though on a hydroxylated oxide it might, by taking a neighbouring OH's proton.", "the_inhibitor's_fate": {"H-terminated Si": {"r²SCAN+rVV10": ["reacts too slowly to stay", "reacts too slowly to stay", "reacts too slowly to stay"], "rev-vdW-DF2": ["reacts too slowly to stay", "reacts too slowly to stay", "reacts too slowly to stay"], "optB88-vdW": ["reacts too slowly to stay", "reacts too slowly to stay", "reacts too slowly to stay"], "HSE06-D3(BJ)": ["reacts too slowly to stay", "reacts too slowly to stay", "reacts too slowly to stay"], "ωB97M-V": ["reacts too slowly to stay", "reacts too slowly to stay", "reacts too slowly to stay"]}, "SiOCH": {"note": "These leave out its decomposition, which has no calculated rate.", "r²SCAN+rVV10": ["stays", "stays", "stays"], "rev-vdW-DF2": ["stays", "stays", "stays"], "optB88-vdW": ["stays", "stays", "stays"], "HSE06-D3(BJ)": ["stays", "stays", "stays"], "ωB97M-V": ["stays", "stays", "stays"]}}, "log10_of_the_precursor's_uptake_on_H-terminated Si_over_that_on_SiOCH": {"without the inhibitor": {"r²SCAN+rVV10": ["-9.5 to -6.4", "-7.1 to -4.7", "-5.6 to -3.6"], "rev-vdW-DF2": ["-7.6 to -4.5", "-5.6 to -3.2", "-4.4 to -2.4"], "optB88-vdW": ["-8.2 to -4.9", "-6.1 to -3.5", "-4.7 to -2.6"], "HSE06-D3(BJ)": ["-8.2 to -5.1", "-6.1 to -3.7", "-4.7 to -2.7"], "ωB97M-V": ["-9.9 to -6.5", "-7.4 to -4.8", "-5.8 to -3.7"], "spread": [2.3, 1.8, 1.4]}}, "at_400_C": {"the inhibitor": "By r²SCAN+rVV10, on H-terminated Si the inhibitor reacts too slowly to stay, and on SiOCH it stays. On SiOCH one more molecule would still lower the free energy, by about 0.4 eV, so a real layer may be denser, and may block better. On SiOCH the layer that we call full hides only 20% of the face, not counting any groups of the face's own. On SiOCH no rate is given for the layer's loss by heat.", "without the inhibitor": "By r²SCAN+rVV10, on H-terminated Si the precursor is taken up by reacting (Si–H* + Si₂Cl₆ → Si–Si(SiCl₃)Cl₂* + HCl), at under 10^-10 s⁻¹, or at about 10^-9 s⁻¹ if the product of another path (Si–H* + Si₂Cl₆ → Si–Cl* + SiH(SiCl₃)Cl₂), which can fall back or desorb, is used up at once. On H-terminated Si every H is taken to stay, but some may leave as H₂ at this temperature, and the uptake at the freed atoms, which is left out, could be far faster and so overturn any lead of the other face's. On SiOCH the precursor is taken up by reacting (O–H* + Si₂Cl₆ → O–Si(SiCl₃)Cl₂* + HCl), at about 10^-4 s⁻¹. Its calculated uptake is at least tenfold faster on SiOCH by all 5 methods. It's under 10^-4 s⁻¹ on both by r²SCAN+rVV10, rev-vdW-DF2 and ωB97M-V."}}, "run_times": {"about": "Measured hours of all the calculations that this pair draws on, most of which other records share. A card is a GPU.", "programs": ["dft", "dft", "PET-MAD-S 1.6.0", "simple-dftd3 1.7"], "r²SCAN+rVV10": {"core_hours": 266.48}, "rev-vdW-DF2": {"core_hours": 16.15}, "optB88-vdW": {"core_hours": 16.63}, "HSE06-D3(BJ)": {"core_hours": 59.21, "card_hours": 0.16}, "ωB97M-V": {"core_hours": 151.19, "card_hours": 0.31}, "searches, and other runs": {"core_hours": 345.17, "card_hours": 0.29}}}